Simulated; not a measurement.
{"formula": "Mg2InSbN4", "space_group": "Pmn2_1", "property": "point defect", "of": {"defect": "Sb vacancy"}, "method": {"name": "HSE06 supercell at one k-point, with the atoms held where r²SCAN left them after a search in PBEsol, and corrected for its size", "program": "VASP 6.6.1, with our DFT code for the band gap and the permittivities, and pydefect 0.10.1 for the correction", "known_error": "This sort of defect wasn't checked systematically, but donors' levels deeper than 0.1 eV were 0.3 eV from measured ones on average, and anion vacancies' 0.5 eV."}, "notes": ["Charges from +3 to −5 were calculated, in a supercell of 64 atoms whose images lie 10.6 Å apart. There, at one mean-value k-point, away from Γ, VASP relaxed 70 defect structures with PBEsol, and then, with r²SCAN, the best at each charge that the defect held. A relaxation stops, often at its first step in the second functional, once it is predicted to gain under 4 meV more in the first or 8 meV in the second, and that gain is counted. One that runs out of steps may have up to 50 meV left. The size correction (after Kumagai and Oba) uses a static permittivity of 8.4 to 10.4 by axis.", "VASP then ran HSE06 on six of the defect's structures and on the perfect cell, with the atoms held. Those are the states that were stable in r²SCAN or might become so, and the hybrid hasn't tested any other charge. The valence-band top is the perfect cell's highest level, moved by r²SCAN's step from its k-point to the true top, and the gap of 2.2 eV is HSE06's by our DFT code. These values leave out spin–orbit coupling, which hardly changes the ground state's gap.", "At a charge of −3 or above, the vacancy's holes can bond the anions around it in many ways. So further starting structures brought those anions together, or moved one towards the empty site. The most promising new structures, if any, were also relaxed in r²SCAN, and count where it finds them clearly lower. A still lower one isn't ruled out.", "A shallow level's depth isn't the hybrid's own, since the model takes its mass and permittivity from the study in r²SCAN.", "The remaining notes are on the crystal's structure and ground state.", "The gap in r²SCAN is typically 20 to 30% too narrow, by our tests."], "caution": "Some of these results are doubtful; see the notes after them.", "values": {"host_band_gap_eV": 2.24, "stable_charges": [3, 2, 1, 0], "further_charges_may_be_stable": true, "transition_levels": [{"charges": "+3/+2", "above_valence_band_eV": 1.05, "below_conduction_band_eV": 1.2}, {"charges": "+2/+1", "above_valence_band_eV": 1.3, "below_conduction_band_eV": 0.94}, {"charges": "+1/0", "above_valence_band_eV": 2.21, "below_conduction_band_eV": 0.03, "kind": "shallow donor"}]}, "structure": {"cell": {"a": 6.831, "b": 5.943, "c": 5.486}, "sites": [["Mg", "4b", 0.2492, 0.167, 0], ["In", "2a", 0, 0.3351, 0.4989], ["Sb", "2a", 0, 0.6701, 0.9952], ["N", "2a", 0, 0.349, 0.1022], ["N", "2a", 0, 0.6779, 0.632], ["N", "4b", 0.2355, 0.8337, 0.1177]], "relaxed_in": "r²SCAN", "starting_structure": "a calculated one from the Alexandria database"}, "ground_state": {"method": "r²SCAN", "program": "our DFT code", "energy_above_hull_meV_per_atom": 7, "magnetic_order": "none"}, "notes_on_the_results": {"notes": ["As the Fermi level rises through the gap, the defect's charge goes from +3 to +2, then +1, then 0. (+3/+2) lies 1.05 eV above the valence-band top and 1.20 eV below the conduction-band bottom. (+2/+1) lies 1.30 eV above the valence-band top and 0.94 eV below the conduction-band bottom. (+1/0) is shallow: no deeper state of its electron was found, and a hydrogen-like model with a calculated band mass of 0.18 free-electron masses binds it by roughly 0.028 eV. No negative state was found to be stable in the gap (but no starting structure put a second electron into the first one's distortion).", "Counting from the valence-band top, the study from r²SCAN's energies, in the same gap, has (+3/+2) at 0.97 eV; (+2/+1) at 1.29 eV; (+1/0) at 2.06 eV. That study's energy at a charge of 0 isn't plain r²SCAN's, whose self-interaction tends to spread a carrier. The trapped electron's energy is taken from its orbital, as calculated in the same structure without that carrier. Not all of that study's levels are settled.", "At a charge of +1, one N atom nearby moves 2.7 Å, into the empty site, and then has 3 N at 1.35 to 1.42 Å. At a charge of +2, with one unpaired electron and 36% of the atoms' spin on one In, one N atom nearby moves 2.6 Å, into the empty site, and then has 3 N at 1.36 to 1.40 Å. At a charge of +3, one N atom nearby moves 2.6 Å, into the empty site, and then has 3 N at 1.35 to 1.40 Å.", "At a charge of +1, HSE06 leaves a force of 0.7 eV/Å, net of any in the perfect cell, on an atom, so that state might gain up to some tenths of an eV by relaxing.", "At a charge of +1, +2 and +3 it has in effect become N on Sb's site beside a vacancy of N. No barrier to that change was calculated, so a plain vacancy may persist, with other levels. Only the nearest neighbours are listed, so longer bonds may be left out."]}, "run_times": {"this_property": ["Our DFT code, r²SCAN single point (16 atoms, 48 k-points): 11 s on 4 vCPUs (AMD EPYC).", "Our DFT code, HSE06 single point (16 atoms, 54 k-points): 61 s on 16 vCPUs (AMD EPYC).", "Our DFT code, r²SCAN single point with band energies (16 atoms, 108 k-points, bands at 4 k-points): 18 s on 4 vCPUs (AMD EPYC).", "Our DFT code, r²SCAN DFPT Γ-point phonons, permittivity and Born charges with their ground state (16 atoms, 72 k-points, 336-point k-mesh for the density and further k-points of its own for the field's response): 2.9 min on 16 vCPUs (AMD EPYC).", "pydefect, finite-size charge corrections, 90 runs: 2 to 4 s each on 4 vCPUs, summing to 3.3 min.", "Its runs, timed or not, include those on the perfect crystal, and the semilocal search for the defect's structures."]}}